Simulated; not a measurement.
{"formula": "SrBi2PdO6", "space_group": "R3", "property": "refractive index and optical absorption", "method": {"name": "r²SCAN by independent particles, moved to HSE06's gap, without excitons, local fields, phonons or spin–orbit coupling", "program": "dft", "known_error": "In our tests on 54 crystals with direct gaps over 1.2 eV, it missed the refractive index measured below the gap by 3% on average, while Abbe numbers were about a quarter too high, and absorption near the edge was often only half the measured."}, "notes": ["If p, d or f levels of Bi form a band edge, spin–orbit coupling mixes them, which can brighten a weak or forbidden transition, though not one that parity forbids.", "The onsets share the error of HSE06's gap. We have no test on such crystals, and in our tests on nine compounds of Pd, Pt or Ir without moments, none an oxide, fluoride or chloride, HSE06 missed the measured gap by 0.3 eV on average, either way.", "Coordinates of k are in the reciprocal axes of the conventional cell.", "The remaining notes are on the crystal's structure and ground state.", "In our tests on compounds of Rh, Ir, Pd, Pt or Au with oxygen or a halogen, the gap in r²SCAN was typically 30 to 50% narrower than HSE06's, which may itself be too wide."], "caution": "Some of these results are doubtful; see the notes after them.", "structure": {"cell": {"a": 5.918, "c": 14.799}, "sites": [["Sr", "3a", 0, 0, 0], ["Bi", "3a", 0, 0, 0.2205], ["Bi", "3a", 0, 0, 0.7302], ["Pd", "3a", 0, 0, 0.5226], ["O", "9b", 0.015, 0.7527, 0.6083], ["O", "9b", 0.0598, 0.333, 0.1199]], "relaxed_in": "r²SCAN", "starting_structure": "a calculated one from the Alexandria database"}, "values": {"refractive_index_at_long_wavelengths": 2.54, "electronic_permittivity": 6.44, "refractive_index_at_589_nm": 2.83, "refractive_index_at_589_nm_by_polarisation": {"across c": 2.88, "along c": 2.71}, "birefringence_at_long_wavelengths": 0.098, "birefringence_at_589_nm": 0.175, "abbe_number": null, "onset_of_direct_absorption_at_1_per_μm_eV": 2.3, "onset_above_band_gap_eV": 0.07, "onset_of_direct_absorption_at_10_per_μm_eV": 2.62, "direct_absorption_at_589_nm_per_μm": 0, "efficiency_of_an_ideal_solar_cell_0.5_μm_thick_by_direct_absorption_percent": 15.8}, "ground_state": {"method": "r²SCAN", "program": "dft", "energy_above_hull_meV_per_atom": 126, "magnetic_order": "none"}, "notes_on_the_results": {"notes": ["Every transition is moved up by 0.93 eV, which makes the least direct gap 2.28 eV, as in HSE06. The band gap in HSE06 is 2.23 eV, and without phonons nothing is absorbed between the two.", "The transition across r²SCAN's least direct gap, at the zone-boundary point k = (0, 0.5, 1), is weak: its Kane energy 2|p|²/m is 0.11 eV, as a mean over polarisations (0.09 across c and 0.15 along c). The first transition at that point whose mean Kane energy is 1 eV or more lies 2.24 eV higher.", "The polarisations' onsets lie close together: their spread, from where one reaches 1 per μm to where all do, is 0.01 eV.", "Up to 9 eV, the mean ε₂, smoothed by 0.1 eV, has peaks of 4.6 at 2.8 eV, 3.0 at 3.3 eV, 11 at 5.2 eV and 7.6 at 6.8 eV.", "The mean index rises by 0.4349 from 656 to 486 nm, for an Abbe number of 4.2, which doesn't count, since the crystal absorbs at or near those wavelengths.", "Sunlight (AM1.5G) offers 10.1 mA/cm² above the band gap of 2.23 eV, of which a film 500 nm thick on a mirror, with no reflection at its front, absorbs 8.9 by direct transitions. With only the radiative loss of a perfect absorber with that gap, a film's efficiency would be 15.8%.", "Spin–orbit coupling, which is left out, narrows the least direct gap by 0.09 eV, and may move the onsets by as much."]}, "run_times": {"this_property": ["HSE06 single point with band energies (10 atoms, 100 k-points, bands at 3 k-points): 45 s on 16 vCPUs (Intel Xeon).", "r²SCAN single point with independent-particle optics (10 atoms, 5×5×5 k-mesh, 89 bands, k·p interpolation between the k-points): 65 s on 4 vCPUs (Intel Xeon).", "r²SCAN single point with independent-particle optics (10 atoms, 5×5×5 k-mesh, 1 k-point for the optics, 24 empty bands): 30 s on 4 vCPUs (Intel Xeon).", "Together these used 18 vCPU-minutes."]}}